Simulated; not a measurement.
{"formula": "La2Pd4AuSn3", "space_group": "P-4m2", "property": "Mössbauer parameters", "of": {"nucleus": "197Au"}, "method": {"name": "r²SCAN", "program": "dft", "known_error": "Those of linear gold(I) were 11 to 38% too small, and those of square-planar gold(III) up to 1.9 mm/s off, most of all where the measured one is near zero."}, "notes": ["Spin–orbit coupling is left out, which can move the gradients at and beside Au and Sn. In our tests it moved some heavy elements' by next to nothing, and Bi's in Bi₂Se₃ by over half.", "The line was fitted to shifts from −1.47 to +2.45 mm/s, so one outside that range may be further off."], "values": {"sites": {"Au": {"isomer_shift_mm_per_s": null, "quadrupole_splitting_mm_per_s": 1.69, "Vzz_1e21_V_per_m2": 16.0, "asymmetry": 0, "Vzz_axis": "along c"}}}, "structure": {"cell": {"a": 4.562, "c": 10.754}, "sites": [["La", "2g", 0, 0.5, 0.2571], ["Pd", "1a", 0, 0, 0], ["Pd", "1b", 0.5, 0.5, 0], ["Pd", "2g", 0, 0.5, 0.6345], ["Au", "1c", 0.5, 0.5, 0.5], ["Sn", "1d", 0, 0, 0.5], ["Sn", "2g", 0, 0.5, 0.8745]], "relaxed_in": "r²SCAN", "starting_structure": "a calculated one from the Alexandria database"}, "ground_state": {"method": "r²SCAN", "program": "dft", "energy_above_hull_meV_per_atom": 35, "magnetic_order": "none"}, "notes_on_the_results": {"notes": ["The parameters are for atoms at rest. Velocities are for the γ ray of 77.3 keV. The splitting has the sign of eQVzz, for the ground level's tabulated quadrupole moment Q of +547 mb (Stone, IAEA, INDC(NDS)-0833, 2021).", "At Au the isomer shift comes out as +2.87 mm/s.", "By Löwdin's projections in the DFT code, Au's d orbitals hold 9.69 electrons, and dxy + dx²−y² − (dxz + dyz)/2 − dz² is 0.00, with z along the axis of Vzz. These counts move charge from anions to cations, so they compare only between sites with like neighbours, and to about 0.03 electron. A positive imbalance makes Vzz more positive, but uneven p orbitals, which aren't counted, often outweigh it.", "The isomer shift is against a source in Pt, from the density at the nucleus by a straight line that is fitted to the measured shifts of 12 sites. It misses those by nearly a fifth of their range, so the shift isn't given as a value."]}, "run_times": {"this_property": ["r²SCAN single point with electric field gradients (10 atoms, 1,690 k-points): 4.6 min on 4 vCPUs (Intel Xeon).", "r²SCAN single point with electric field gradients on a coarser k-mesh as a check (10 atoms, 784 k-points): 49 s on 4 vCPUs (Intel Xeon).", "r²SCAN single point (10 atoms, 384 k-points): 49 s on 4 vCPUs (AMD EPYC).", "Together these used 25 vCPU-minutes."]}}